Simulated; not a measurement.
{"formula": "Cu2HgO4", "space_group": "I4_1/amd", "property": "surface energy and band edges", "of": {"face": "(1 0 5)", "terminations": ["O, with O (out of HgO3) at 0.32 Å and 3 Cu at 0.64 Å beneath it as cut", "HgO2 (out of HgO3), with Cu at 0.74 Å beneath it as cut"]}, "method": {"name": "r²SCAN on a slab, with HSE06 for the band edges that are marked so", "program": "dft", "known_error": "We haven't tested such a face's values against measurement."}, "notes": ["The surface stress is rough: in our test on one face of a metal, it went from 0.8 to 1.9 N/m with the mesh and the thickness.", "The cut isn't flat, but goes round some atoms.", "The cut breaks 4.9 Hg–O (2.24 Å) and 2.5 Cu–O (1.83 Å) bonds per nm², for the two new faces together.", "The slab's two sides differ, so its energy and stress are their means, and any pair of numbers is in the order of the terminations.", "The slab is bare and stoichiometric. A learned potential (PET-OMat) chose its cut and starting positions, from which r²SCAN relaxed it, with its middle held. A reconstruction may have been missed.", "The values leave out spin–orbit coupling.", "The remaining notes are on the crystal's structure and ground state.", "r²SCAN binds monovalent Cu in oxides too weakly against divalent Cu and the metal, by about 0.1 eV for each Cu atom in our test against measurement. So it makes Cu₂O unstable against CuO and Cu, though the real one is stable.", "In our tests on oxides and fluorides of Cu or Ag that is beyond divalent, the gap in r²SCAN was typically 45 to 65% narrower than HSE06's, which may itself be too wide."], "caution": "Some of these results are doubtful; see the notes after them.", "values": {"mean_surface_energy_J_per_m2": 0.78, "ionisation_energy_eV": null, "electron_affinity_eV": null, "mean_tensile_surface_stress_averaged_over_directions_N_per_m": -0.4, "outer_atoms_move_out_from_slab_middle_A": [{"O": 0.24}, {"O": -0.12, "Hg": -0.13}]}, "structure": {"origin_choice": 2, "cell": {"a": 5.452, "c": 11.724}, "sites": [["Cu", "8c", 0, 0, 0], ["Hg", "4b", 0, 0.25, 0.375], ["O", "16h", 0, 0.0283, 0.7651]], "relaxed_in": "r²SCAN", "starting_structure": "a guess, made by putting other elements into another crystal's structure, and relaxing or resizing it with learned potentials", "slab": {"atoms": 112, "thickness_A": 17.2, "surface_cell": {"a": 5.45, "b": 15.08, "gamma": 100.4}}}, "ground_state": {"method": "r²SCAN", "program": "dft", "energy_above_hull_meV_per_atom": 40, "magnetic_order": "none"}, "notes_on_the_results": {"notes": ["Once relaxed, the slab seems to have an electric field inside, which tilts its levels from one face to the other. So its levels are unreliable, and aren't given as values.", "Relaxing forms new Cu–O bonds of 1.84 Å in place of severed ones.", "It moves Hg atoms by up to 1.1 Å, so the values are of a face that has rearranged, and may no longer end as it was cut.", "The slab has no gap, because its faces have states of their own or charge passes between them. Moments or a larger reconstruction could open a gap and lower the energy.", "Another cut of this face gives 0.72 J/m², as the mean of its two sides.", "The remaining notes are on the crystal's structure and ground state.", "Another structure of this formula, one built by analogy with a form of Cu₂CdO₄, in space group I4_1/a, lies 40 meV per atom below the crystal."]}, "run_times": {"this_property": ["The learned potential PET-OMat, first guess at the structure, which DFT may not use (14 atoms): 8 s on 4 vCPUs (AMD EPYC).", "The learned potential PET-OMat, screening and relaxations of candidate slabs, 3 runs (at most 128 atoms): from 1.9 min (1 face) to 10 min (12 faces) on 16 vCPUs (AMD EPYC), summing to 14 min.", "r²SCAN single point, 25 runs: from 16 s (28 atoms, 96 k-points) to 15 min (168 atoms, 30 k-points, cell with vacuum) on 16 vCPUs (AMD EPYC), summing to 97 min.", "r²SCAN single point (14 atoms, 192 k-points): 30 s on 4 vCPUs (AMD EPYC).", "r²SCAN relaxation in a fixed cell, 13 runs (cell with vacuum): from 49 s (56 atoms, 9 k-points, 6 steps) to 17 min (168 atoms, 16 k-points, 10 steps) on 16 vCPUs (AMD EPYC), summing to 62 min.", "r²SCAN single point with band energies, 2 runs (cell with vacuum): 2.1 min (84 atoms, 16 k-points, bands at 16 k-points) and 5.4 min (168 atoms, 9 k-points, bands at 14 k-points) on 16 vCPUs (AMD EPYC).", "r²SCAN single point with band energies, 2 runs (14 atoms, bands at 1 k-point): 7 s (75 k-points) and 9 s (147 k-points) on 4 vCPUs (AMD EPYC).", "HSE06 single point with band energies (14 atoms, 75 k-points, bands at 3 k-points): 20 s on 16 vCPUs (AMD EPYC).", "HSE06 single point, 3 runs (cell with vacuum): from 3.3 min (56 atoms, 9 k-points) to 14 min (70 atoms, 8 k-points) on 16 vCPUs (AMD EPYC), summing to 29 min.", "Together these used 56 vCPU-hours.", "These runs were for 6 cuts of its faces together."]}}